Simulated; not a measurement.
{"formula": "ScSb3Te6", "space_group": "R-3m", "property": "point defect", "of": {"defect": "Sb on Te's site", "site": ["Te", "6c", 0, 0, 0.2133]}, "method": {"name": "r²SCAN+rVV10 supercell at one k-point, searched from several starting structures in PBEsol, corrected for its size, and set against HSE06's band edges, with the energies of the states that are stable or nearly so from a larger supercell of 120 atoms", "program": "VASP 6.6.1, with our DFT code for the band edges and the permittivity, and pydefect 0.10.1 for the correction", "known_error": "This sort of defect wasn't checked systematically, but donors' levels deeper than 0.1 eV were 0.4 eV from measured ones on average, and anion vacancies' 0.6 eV; formation energies were 0.5 eV off for Schottky and Frenkel pairs, nearly all in halides, and a like calculation of neutral oxygen vacancies was 0.8 eV off; those tests had no larger supercell."}, "notes": ["The remaining notes are on the crystal's structure and ground state.", "Without spin–orbit coupling, a narrow gap in r²SCAN+rVV10 of a compound of Sb, Te, Hg or Tl can be too wide as well as too narrow."], "values": {"host_band_gap_eV": 0.98, "stable_charges": [0, -1], "transition_levels": [{"charges": "0/-1", "above_valence_band_eV": 0.02, "below_conduction_band_eV": 0.96, "kind": "probably a shallow acceptor"}], "formation_energy_with_fermi_level_at_valence_band_top_eV": {"+1": 0.84, "0": 0.75, "-1": 0.76}, "formation_energy_with_fermi_level_in_mid_gap_eV": 0.27, "growth_for_these_energies": {"favours_the_defect": "most", "chemical_potentials_from_elements_at_0_K_eV": {"Sb": -0.02, "Te": -0.2}, "in_equilibrium_with": ["the phases into which the crystal would decompose, in its place", "solid Sc₂Te₃ from the Materials Project", "solid Sb₈Te₉"]}, "opposite_growth": {"chemical_potentials_from_elements_at_0_K_eV": {"Sb": -0.32, "Te": 0.0}, "in_equilibrium_with": ["the phases into which the crystal would decompose, in its place", "elemental Te", "solid Sc₂Te₃ from the Materials Project"], "adds_to_formation_energy_eV": 0.51}, "unpaired_electrons": {"0": 1, "-1": 0}}, "structure": {"cell": {"a": 8.486, "c": 31.159}, "sites": [["Sc", "6c", 0, 0, 0.3897], ["Sb", "18h", 0.166, 0.834, 0.9348], ["Te", "3a", 0, 0, 0], ["Te", "6c", 0, 0, 0.2133], ["Te", "9e", 0.5, 0, 0], ["Te", "18h", 0.1575, 0.8425, 0.5524]], "relaxed_in": "r²SCAN+rVV10", "starting_structure": "an ordered model of a disordered alloy, made by putting other elements into a structure from the Materials Project or the Crystallography Open Database and relaxing it with the learned potential PET-OMat"}, "ground_state": {"method": "r²SCAN+rVV10", "program": "our DFT code", "energy_above_hull_meV_per_atom": 8, "magnetic_order": "none"}, "notes_on_the_results": {"notes": ["Charges from +1 to −1 were calculated, in a supercell of 60 atoms whose images lie 11.5 Å apart. There, at one mean-value k-point, away from Γ, VASP relaxed 29 defect structures with PBEsol, and then, with r²SCAN+rVV10, the best at each charge that the defect held. A relaxation stops, often at its first step in the second functional, once it is predicted to gain under 4 meV more in the first or 8 meV in the second, and that gain is counted. One that runs out of steps may have up to 50 meV left. The size correction (after Kumagai and Oba) uses a static permittivity of 17 to 76 by axis. Each of three sites of Te had its own search through the charges. The numbers here are for the site Te2, on which the defect costs least in r²SCAN+rVV10, to within 0.05 eV, at a charge of +1. Of the four sites that Te has, only three were calculated.", "Aligned by the mean electrostatic potential, HSE06's valence-band top lies 0.12 eV below r²SCAN+rVV10's, and its conduction-band bottom 0.17 eV above r²SCAN+rVV10's, whose gap is 0.69 eV with the supercell's settings. These values leave out spin–orbit coupling, which narrows the ground state's gap by 0.08 eV. Unless it is said below, a deep level stays put while those edges move, so its depth changes by that edge's shift.", "With r²SCAN+rVV10, VASP also relaxed the states that are stable or nearly so in a larger supercell, of 120 atoms whose images lie 16.6 Å apart, and corrected them likewise. That changed their energies by +0.12 eV at +1, +0.02 eV at 0 and +0.03 eV at −1. The results include those changes, while the structures and any other state's energy are the first cell's. Counting from the valence-band top, the first cell alone gave (+1/−1) at 0.01 eV.", "No positive state was found to be stable in the gap (though the crossing (+1/0) lies only 0.10 eV inside the valence band). At a charge of 0 the hole has a wide orbital made of the band's own states, so that hole's energy is counted from the valence-band top, and moves with it from r²SCAN to HSE06.", "At a charge of −1, it has 3 Sb at 2.94 Å, where Te had 3 Sb at 2.99 Å. At a charge of 0, with one unpaired electron, it has 3 Sb at 2.95 Å, where Te had 3 Sb at 2.99 Å.", "At a charge of +1 it or the atoms near it can rearrange, but the best such structure that was found misses being stable by 0.10 eV where it comes nearest: it has 1 Te at 2.84 Å and 2 Sb at 3.01 Å, where Te had 3 Sb at 2.99 Å (of which 1 Sb is now 3.67 Å away), and lies 0.5 Å off the site.", "These energies put the crystal 8 meV per atom above its competing phases of other formulas, which is within the functional's error, so it is taken as level with them, which narrows the chemical potentials' range or fixes them.", "The levels on the other sites are only for information, and are from r²SCAN+rVV10's energies in the first supercell, counted from HSE06's valence-band top. On Te1 it costs 0.25 eV more in mid-gap, and has (0/−1) shallow, under 0.01 eV from the valence-band top by a hydrogen-like model. On Te3 it costs 0.39 eV more in mid-gap, and has (0/−1) shallow, under 0.01 eV from the valence-band top by a hydrogen-like model.", "With the Fermi level less than 0.22 eV below the conduction-band bottom its energy is below zero, so it would form until it had pushed the Fermi level back.", "The level (0/−1) is probably shallow, since nearly all of its depth is the correction for the cell's size. Only the nearest neighbours are listed, so longer bonds may be left out. An element's sites are numbered in the order in which the structure lists them."]}, "run_times": {"this_property": ["Our DFT code, r²SCAN single point (20 atoms, 16 k-points): 10 s on 4 vCPUs (AMD EPYC).", "Our DFT code, r²SCAN single point (20 atoms, 108 k-points): 12 s on 16 vCPUs (AMD EPYC).", "Our DFT code, r²SCAN single point with band energies, 2 runs (20 atoms, 49 k-points): 12 s (bands at 19 k-points) and 15 s (bands at 39 k-points) on 16 vCPUs (AMD EPYC).", "Our DFT code, r²SCAN single point with band energies (20 atoms, 36 k-points, bands at 4 k-points): 14 s on 4 vCPUs (AMD EPYC).", "Our DFT code, HSE06 single point with band energies (20 atoms, 25 k-points, bands at 4 k-points): 2.4 min on 32 vCPUs (AMD EPYC).", "Our DFT code, r²SCAN DFPT Γ-point phonons, permittivity and Born charges with their ground state (20 atoms, 49 k-points, 196-point k-mesh for the density and further k-points of its own for the field's response): 9.3 min on 16 vCPUs (AMD EPYC).", "pydefect, finite-size charge corrections, 28 runs: 2 to 3 s each on 4 vCPUs, summing to 63 s.", "Its runs, timed or not, include those on the perfect crystal, and any on an element, but not those behind its hull of competing phases."]}}